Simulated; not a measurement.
{"fragment": "CH3C(CH)(CH3)NH2", "formula": "C4H9N", "face": "Mo(110)", "about": "Part of a network of reactions for the thermal atomic layer deposition of Mo on itself. The slab was cut from the crystal at rev-vdW-DF2's lattice (a = 3.149 Å), and is 6.7 Å thick, with its lowest 50% of atoms held. In rev-vdW-DF2's tests of this slab with Cl, CO and an adatom, a finer k-mesh than the energies' moved an energy of adsorption by up to 0.03 eV (1.5%), a wider cell (where the site was the same) by 0.02 eV (0.8%), and more held layers by 0.02 eV (0.9%), where the percentages are of those energies' mean size. ", "method": "Plane-wave PAW DFT. rev-vdW-DF2 made the structures and vibrations, from starts that learned potentials proposed, and r²SCAN+rVV10, optB88-vdW and RPBE are single points on those structures. optB88-vdW is close kin to rev-vdW-DF2, so their agreement shows little, and RPBE has no dispersion, so it binds large fragments too weakly. A star marks what is adsorbed. Each fragment is alone in its cell on a clean face, where a film that grows is crowded and rough. Energies are electronic, with no zero-point energy unless they say so. The slab is Mo64, with its lowest 32 atoms held, in a cell of 1.12 nm² by 25 Å, with a dipole correction. Its k-mesh is 2×2 shifted for structures and 3×3 for energies, which are extrapolated from a Gaussian smearing of 0.2 eV. Each energy had a search for lower electronic states. rev-vdW-DF2's also tested for a magnet, and the other methods have spin only where it found one. Free molecules and solids were relaxed in rev-vdW-DF2 too, in cells and meshes of their own, and each method has one cutoff for them and the slab. Atoms count as bonded within 1.22 times the sum of their covalent radii plus 0.1 Å, and hollows of different stacking aren't told apart. Wavenumbers are with the slab held still, so by the reduced mass the stretch of a bond to one of its atoms is too low, by up to about half where that atom is much the lighter.", "search": "The learned potential PET-MAD relaxed 112 starts, which were made by docking it at random sites. It then tried 96 changes to the lowest. Another learned potential relaxed 144 more starts. DFT relaxed 4 of the proposed structures.", "known_errors": ["Against 9 binding energies of H, O and small molecules on Ru, Rh and Ir, derived from measurements, the mean absolute error was 0.33 eV (29% of the mean size) in rev-vdW-DF2, 0.49 (43%) in r²SCAN+rVV10, 0.33 (29%) in optB88-vdW and 0.29 (25%) in RPBE. In rev-vdW-DF2, all of them were too strong. RPBE's error is mostly that of NH₃ and two alkanes, which it binds too weakly or not at all. In rev-vdW-DF2, 7 differences between them of over 0.2 eV (0.61 on average) were 25% off, and 100% had the right sign. So rev-vdW-DF2 missed our pass mark (0.2 eV and 25%, with differences under 50% off and 85% right in sign). Trends between faces are barely tested. No measured case had a halogen, a precursor or a large ligand, or was on Mo or a compound.", "A random 75 early fragments were searched again, about three times as hard and from another seed. In rev-vdW-DF2 that found a state over 0.1 eV lower (3% of a mean formation energy) in 6 of them, by at most 0.8 eV. The larger ones among them had had about 50 to 65 starts on PET-MAD, where later ones have 112."], "first_starts_that_became_something_else_on_PET-MAD": {"CH3CHC(CH3)NH2*": 1}, "formation_energy_eV": {"reaction": "4 CH4(g) + NH3(g) → CH3C(CH)(CH3)NH2* + 5 H2(g)", "rev-vdW-DF2": 1.47, "r²SCAN+rVV10": 1.71, "optB88-vdW": 1.49, "RPBE": 3.39, "range": "1.92 eV, 95% of their mean size (0.24 eV without RPBE)", "signs": "agree"}, "in_rev-vdW-DF2": {"bonded": "C to 3 Mo; H to 1 Mo; N to 1 Mo", "bonds_to_the_slab_Å": {"C1–Mo(s)": [2.21, 2.22, 2.26], "H2–Mo(s)": [1.96], "N12–Mo(s)": [2.27]}, "own_bonds_Å": {"C1–H2": 1.17, "C1–C3": 1.54, "C3–C4": 1.54, "C3–C8": 1.54, "C3–N12": 1.52}, "bader_charge_e": -0.73, "bader_charges_e": {"C1": -0.72, "C3": 0.32, "C4": 0.01, "C8": 0.01, "N12": -1.03}, "work_function_eV": {"clean": 4.84, "with_it": 3.92}, "d_band_centre_of_the_bonded_atoms_when_clean_eV": -0.21, "largest_move_of_a_slab_atom_Å": 0.19, "wavenumbers_cm-1": "60 89 119 198 223 250 255 302 364 399 438 519 525 547 591 759 880 906 932 981 1006 1037 1132 1170 1251 1344 1365 1418 1419 1428 1444 1447 1559 2219 2916 2919 2983 2987 3010 3014 3329 3399", "poses_and_their_eV_above_it_on_the_structures_mesh": [["C to 3 Mo; H to 1 Mo; N to 1 Mo", 0.0], ["C to 4 Mo; H to 1 Mo; N to 1 Mo", 0.2], ["C to 4 Mo; H to 1 Mo; N to 1 Mo", 0.26], ["C to 3 Mo; H to 1 Mo; N to 1 Mo", 0.29]], "structure_Å": "C1 0.00 0.00 1.47; H2 -0.89 0.63 1.90; C3 0.67 -0.49 2.77; C4 -0.28 -1.39 3.57; H5 -1.21 -0.85 3.80; H6 -0.55 -2.29 2.99; H7 0.19 -1.70 4.52; C8 1.13 0.69 3.63; H9 0.27 1.33 3.89; H10 1.59 0.33 4.57; H11 1.86 1.31 3.09; N12 1.88 -1.31 2.38; H13 1.83 -2.24 2.80; H14 2.74 -0.87 2.75; Mo(s) 1.34 0.99 0.02; Mo(s) -0.49 -1.60 0.02; Mo(s) -1.44 1.02 0.06; Mo(s) 2.31 -1.64 0.17"}, "run_times": ["a search for a fragment's poses with the learned potential PET-MAD (78 atoms): 476 s on 16 vCPUs (AMD EPYC).", "relaxations with a learned potential, and not DFT (78 atoms): 29 s on one shared H100.", "rev-vdW-DF2 relaxation of a slab, 5 runs (64 to 78 atoms): 29 to 239 s each on 16 vCPUs (AMD EPYC).", "rev-vdW-DF2 single point on a slab, with a search for lower electronic states, 3 runs (64 to 78 atoms): 20 to 368 s each on 16 vCPUs (AMD EPYC).", "r²SCAN+rVV10 single point on a slab, with a search for lower electronic states, 2 runs (64 to 78 atoms): 166 to 204 s each on 16 vCPUs (AMD EPYC).", "optB88-vdW single point on a slab, with a search for lower electronic states, 2 runs (64 to 78 atoms): 41 to 78 s each on 16 vCPUs (AMD EPYC, Intel Xeon).", "RPBE single point on a slab, with a search for lower electronic states, 2 runs (64 to 78 atoms): 45 to 64 s each on 16 vCPUs (AMD EPYC).", "rev-vdW-DF2 force constants of an adsorbate by finite differences in the DFT code, 3 runs (78 atoms): 406 to 662 s each on 16 vCPUs (AMD EPYC)."]}